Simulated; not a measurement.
{"formula": "K(UO2)2(C2O4)2(OH)·2H2O", "space_group": "P2_1/m", "property": "electric field gradients and quadrupole couplings", "method": {"name": "r²SCAN+U (U = 1 eV on uranium)", "program": "dft", "known_error": "In our tests on 74 crystals, none a known magnet or with a U, 83 quadrupole couplings lay typically 10% from the measured ones, but small ones can be far off, and in four salts with nearly degenerate d orbitals Fe's Mössbauer splittings were mostly 1.6 to 3 times too large."}, "notes": ["The gradients are for atoms at rest. Vzz is the tensor's principal value of largest size. A coupling is the size of eQVzz/h, for the isotope's tabulated quadrupole moment Q (Stone, IAEA, INDC(NDS)-0833, 2021). A site's number counts its element's sites in the structure's order. The gradients are calculated with harder PAW data than usual, which can change the gradients at elements other than U by about a tenth.", "Spin–orbit coupling is left out, which can move the gradients at and beside U. In our tests it moved some heavy elements' by next to nothing, and Bi's in Bi₂Se₃ by over half.", "Our tests had no ²H. Where water or a CH₃, NH₃ or NH₄ group turns, a measured coupling is an average, and can be far smaller.", "The remaining notes are on the crystal's structure and ground state.", "In our tests on UO₂, CeO₂ and CeF₃, the gap in r²SCAN+U was about 1 to 3 eV too narrow (against the measured gaps in Chen and Kaltsoyannis, J. Phys. Chem. C 126, 11426, 2022; Lukens et al., Chemical Science, 2023; and Itoh et al., Journal of Luminescence, 2009).", "With spin–orbit coupling a gap in r²SCAN+U is usually too narrow, so it needn't be nearer the real one than the gap without."], "caution": "Some of these results are doubtful; see the notes after them.", "structure": {"cell": {"a": 5.739, "b": 13.69, "c": 9.312, "beta": 98.7}, "sites": [["K", "2e", 0.1894, 0.25, 0.0772], ["U", "4f", 0.2939, 0.591, 0.2681], ["H", "2e", 0.4884, 0.25, 0.5825], ["H", "4f", 0.2211, 0.1938, 0.3944], ["H", "4f", 0.2192, 0.6952, 0.7005], ["C", "4f", 0.011, 0.5484, 0.541], ["C", "4f", 0.4546, 0.0506, 0.0168], ["O", "2e", 0.3247, 0.25, 0.4071], ["O", "2e", 0.6063, 0.25, 0.672], ["O", "2e", 0.7971, 0.25, 0.2364], ["O", "4f", 0.0299, 0.628, 0.1565], ["O", "4f", 0.0845, 0.0537, 0.3466], ["O", "4f", 0.1217, 0.6156, 0.4897], ["O", "4f", 0.3388, 0.0561, 0.1202], ["O", "4f", 0.4364, 0.056, 0.626], ["O", "4f", 0.4965, 0.6197, 0.0618]], "relaxed_in": "r²SCAN+U (U = 1 eV on uranium)", "starting_structure": "a calculated one from the Materials Project"}, "values": {"sites": {"K": {"Vzz_1e21_V_per_m2": 0.86, "asymmetry": 0.85, "isotope": "39K", "quadrupole_coupling_size_MHz": 1.25, "highest_NQR_line_MHz": 0.696}, "U": {"Vzz_1e21_V_per_m2": 110, "asymmetry": 0.12, "Vzz_axis": "towards a neighbouring O"}, "H1": {"Vzz_1e21_V_per_m2": 2.99, "asymmetry": 0.09, "isotope": "2H", "quadrupole_coupling_size_MHz": 0.207, "highest_NQR_line_MHz": 0.16}, "H2": {"Vzz_1e21_V_per_m2": 3.94, "asymmetry": 0.1, "isotope": "2H", "quadrupole_coupling_size_MHz": 0.272, "highest_NQR_line_MHz": 0.211}, "H3": {"Vzz_1e21_V_per_m2": 4.12, "asymmetry": 0.12, "isotope": "2H", "quadrupole_coupling_size_MHz": 0.285, "highest_NQR_line_MHz": 0.222}, "C1": {"Vzz_1e21_V_per_m2": 4.74, "asymmetry": 0.11}, "C2": {"Vzz_1e21_V_per_m2": 4.51, "asymmetry": 0.08}, "O1": {"Vzz_1e21_V_per_m2": -14.1, "asymmetry": 0.86, "isotope": "17O", "quadrupole_coupling_size_MHz": 8.72, "highest_NQR_line_MHz": 2.36}, "O2": {"Vzz_1e21_V_per_m2": 7.9, "asymmetry": 0.38, "isotope": "17O", "quadrupole_coupling_size_MHz": 4.89, "highest_NQR_line_MHz": 1.43}, "O3": {"Vzz_1e21_V_per_m2": -15.5, "asymmetry": 0.76, "isotope": "17O", "quadrupole_coupling_size_MHz": 9.58, "highest_NQR_line_MHz": 2.64}, "O4": {"Vzz_1e21_V_per_m2": 1.17, "asymmetry": 0.27, "isotope": "17O", "quadrupole_coupling_size_MHz": 0.723, "highest_NQR_line_MHz": 0.214}, "O5": {"Vzz_1e21_V_per_m2": -10.7, "asymmetry": 0.68, "isotope": "17O", "quadrupole_coupling_size_MHz": 6.64, "highest_NQR_line_MHz": 1.85}, "O6": {"Vzz_1e21_V_per_m2": -10.6, "asymmetry": 0.69, "isotope": "17O", "quadrupole_coupling_size_MHz": 6.58, "highest_NQR_line_MHz": 1.83}, "O7": {"Vzz_1e21_V_per_m2": -11.2, "asymmetry": 0.58, "isotope": "17O", "quadrupole_coupling_size_MHz": 6.94, "highest_NQR_line_MHz": 1.97}, "O8": {"Vzz_1e21_V_per_m2": 1.3, "asymmetry": 0.15, "isotope": "17O", "quadrupole_coupling_size_MHz": 0.807, "highest_NQR_line_MHz": 0.241}, "O9": {"Vzz_1e21_V_per_m2": -10.8, "asymmetry": 0.67, "isotope": "17O", "quadrupole_coupling_size_MHz": 6.72, "highest_NQR_line_MHz": 1.88}}}, "ground_state": {"method": "r²SCAN+U", "program": "dft", "energy_above_hull_meV_per_atom": 65, "magnetic_order": "none"}, "notes_on_the_results": {"notes": ["Among the atoms of U, Vzz lies along 2 different directions.", "Where the asymmetry is near 1, Vzz's sign and axis say little.", "The remaining notes are on the crystal's structure and ground state.", "The ground state's band edges weren't searched for again with spin–orbit coupling, so its gap with that may be too wide."]}, "run_times": {"this_property": ["r²SCAN+U single point with electric field gradients (54 atoms, 60 k-points, 800 eV cutoff): 1.8 min on 16 vCPUs (AMD EPYC)."]}}